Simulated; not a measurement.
{"formula": "BiInS2", "space_group": "R-3m", "property": "lattice thermal conductivity", "of": {"temperature_K": 300}, "method": {"name": "the phonons' Boltzmann equation with three-phonon, four-phonon and isotope scattering but none by electrons, and wave-like tunnelling between branches, on forces from r²SCAN+rVV10", "program": "The DFT code, phono3py 4.13 and FourPhonon 1.3, with our own scripts for the force constants", "known_error": "In our tests near 300 K, some in PBEsol, crystals that were too anharmonic for this method or had imaginary modes came out at 0.3 to 4 times the measured value."}, "notes": ["The crystal is taken as perfectly ordered, and any mixing of its elements on one kind of site, as in a solid solution, would usually lower the conductivity, and greatly if their masses differ widely.", "The supercells' electrons are smeared by 0.2 eV, which weakens any anomaly that comes from the Fermi surface.", "Wavevectors q are in the reciprocal axes of the conventional cell.", "The vibrations are calculated without spin–orbit coupling, which can shift them with such heavy atoms.", "The remaining notes are on the crystal's structure and ground state.", "The ground state's two gaps alone don't show whether spin–orbit coupling has inverted the bands."], "caution": "Some of these results are doubtful; see the notes after them.", "values": {"conductivity_W_per_m_K": null}, "structure": {"cell": {"a": 4.097, "c": 21.12}, "sites": [["Bi", "3a", 0, 0, 0], ["In", "3b", 0, 0, 0.5], ["S", "6c", 0, 0, 0.2576]], "relaxed_in": "r²SCAN+rVV10", "starting_structure": "a calculated one from the Alexandria database"}, "ground_state": {"method": "r²SCAN+rVV10", "program": "dft", "energy_above_hull_meV_per_atom": 166, "magnetic_order": "none"}, "notes_on_the_results": {"notes": ["The conductivity isn't settled, since at 300 K the calculated widths of its phonons are on average 9.1% of their frequencies, and we trust this perturbation theory only up to 8%. The fitted force constants give no imaginary phonon.", "The solution itself came to 1.29 W/(m K), as a mean over directions. That and the figures below may be far off, and count as no values. In our tests, crystals that were too anharmonic mostly came out at 0.4 to 0.9 times their measured conductivities, but CuI at 4 times. The force constants were fitted to the forces in 108 randomly displaced supercells, without the long-range forces of Born charges, which need a gap.", "By direction, the solution came to 1.43 W/(m K) in the plane of a and b, and 1.03 along c.", "In r²SCAN+rVV10 the crystal has no gap, or one of under 0.1 eV. Heat that electrons carry, which is most of a good metal's, is left out, and so is their scattering of phonons. In our test, InAs, InSb and black phosphorus, whose calculated gaps are under 0.1 eV, came within 13% of their measured conductivities. Cu, TiC and θ-TaN came within 15% of the lattice's part in published calculations that have that scattering, but W was 4 times as high. Al was about 2 to 3.5 times as high as published even without it. TiN, HfN, TaC and NbC, which were checked for their high values, were 4 to 9 times as high as published lattice parts.", "The heat capacity is 1.57 MJ/(m³ K). In displacements as large as classical thermal motion's, the cubic forces are 25% of the harmonic ones. The strongest bonds set that figure, which says little of a loosely held atom. Over all the modes, most of which carry little heat, the phonons' widths are on average 9.1% of their frequencies. Four-phonon collisions make 18% of the scattering of those that carry the heat.", "Half of the heat is carried by phonons below 48 cm⁻¹, and nine tenths below 156, in a spectrum that reaches 232. Half is carried by free paths of over 2.7 nm, in modes that hold 7.1% of the heat capacity. Half is carried by phonons that are faster than 1.9 km/s, and half by those that live longer than 2.1 ps. These medians follow whichever modes still carry the heat, so more scattering can raise them.", "By frequency, in steps of 20 cm⁻¹ from zero, the shares of the heat are 19, 24, 16, 7, 3, 6, 8, 10 and 5%, with 3% above 180. By branch, counted from the lowest at each wavevector, the first 6 carry 28, 14, 11, 5, 7 and 2%, and the other 6 together 33%.", "These are the 8 modes with the largest shares of the heat on this mesh of 3,969 wavevectors, each with its number of equivalent wavevectors, its frequency, speed and lifetime, and their joint share: branch 3 at q = (1/21, 0, 0), ×6, 16 cm⁻¹, 3.8 km/s, 18 ps, 2.5%; branch 1 at q = (1/21, 0, 0), ×6, 8 cm⁻¹, 2.2 km/s, 38 ps, 1.8%; branch 2 at q = (1/21, 0, 0), ×6, 9 cm⁻¹, 2.3 km/s, 30 ps, 1.6%; branch 1 at q = (0, 1/21, 1/3), ×6, 10 cm⁻¹, 1.9 km/s, 40 ps, 1.5%; branch 2 at q = (1/21, 1/21, 1/3), ×12, 16 cm⁻¹, 2.2 km/s, 14 ps, 1.1%; branch 1 at q = (1/21, 1/21, 1/3), ×12, 14 cm⁻¹, 2.0 km/s, 16 ps, 1.0%; branch 1 at q = (1/21, 0, 1/3), ×6, 9 cm⁻¹, 1.5 km/s, 38 ps, 0.9%; branch 1 at q = (2/21, 1/21, 0), ×12, 16 cm⁻¹, 1.8 km/s, 18 ps, 0.8%. The modes nearest Γ also stand for the longer waves that the mesh misses, so their shares, and those of the lowest frequencies, depend on the mesh. The four-phonon rates are sampled at random, so the lifetime and share of a mode that is scattered mostly that way can be far off.", "It would be 20% higher without four-phonon scattering, the same with one isotope of each element, and 2% lower by relaxation times, which treat every collision as resisting the flow. Tunnelling between modes gives 22% of it, or 0.28 W/(m K), which is left out of the shares of the heat above. Our own correction for the longest sound waves, which phono3py's mesh samples poorly, gives 4% of the conductivity. In grains of 100 nm, whose walls scatter every phonon, it is 1.20 W/(m K), or 93% as much. That includes 0.28 W/(m K) of tunnelling, which was calculated again with the walls' scattering added to the modes' widths. Of the heat in those grains, tunnelling aside, half is carried below 54 cm⁻¹ and nine tenths below 157, and the lowest three branches carry 49%. With tunnelling, the conductivity within such a grain is 1.33 W/(m K) along a, 1.33 along b and 0.94 along c. Tunnelling isn't calculated again for the mean values without four-phonon scattering and with one isotope of each element, but is held at 0.28 W/(m K).", "By the fitted force constants, the lowest optical mode at Γ is 50 cm⁻¹, moving the atoms mostly perpendicular to c, with 70% of its kinetic energy on In and 28% on Bi; and the lowest mode of the waves that double the cell, at q = (0, 0, 3/2), is 31 cm⁻¹, moving the atoms mostly perpendicular to c, with 92% of its kinetic energy on Bi. Under 40 cm⁻¹ the fit can be off by tens of cm⁻¹, and can hide a weak instability. A mode can be low because its atoms are heavy, so these shares needn't show which atom is held most loosely.", "At 300 K its phonons are strongly damped. Heat then also shifts their frequencies, which is left out, and can change the value by a third or more.", "A separate calculation of its harmonic spectrum, by frozen waves, found no imaginary mode at its own wavevectors.", "The remaining notes are on the crystal's structure and ground state.", "Another structure of this formula, one from Alexandria in space group P2_1/m, lies 136 meV per atom below the crystal.", "The ground state's bands, in r²SCAN+rVV10, touch or overlap only slightly, and that functional can close a real gap."]}, "run_times": {"this_property": ["Drawing of randomly displaced supercells: 1 s on 4 vCPUs (AMD EPYC).", "r²SCAN+rVV10 single point, 108 runs: from 5 s (20 atoms, 36 k-points) to 79 s (32 atoms, 60 k-points) on 16 vCPUs, summing to 38 min.", "r²SCAN+rVV10 single point, 4 runs (16 atoms, 3×3×3 k-mesh): 20 to 21 s each on 4 vCPUs (Intel Xeon), summing to 83 s.", "phono3py and FourPhonon, phonon Boltzmann transport with three-phonon scattering and randomly sampled four-phonon processes, after a fit of force constants to given forces (4 atoms, 3,969 three-phonon q-points): 3.2 min on 16 vCPUs (AMD EPYC).", "Together these used 11 vCPU-hours."]}}